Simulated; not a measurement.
{"formula": "CsAgPuBr5", "space_group": "C2/c", "property": "band gap", "method": {"name": "HSE06, without phonons or spin–orbit coupling", "program": "dft", "known_error": "We have no test on such magnets, and in our tests on four magnetic dioxides of actinides HSE06 missed the measured gap by 0.3 eV on average."}, "notes": ["The least direct gap is taken within one spin.", "Spin–orbit coupling, which is left out, splits a partly filled f shell, and may change this gap markedly.", "Coordinates of k are in the reciprocal axes of the conventional cell.", "The remaining notes are on the crystal's structure and ground state.", "A partly filled 5f shell has several states in r²SCAN, and a calculation can end in one that is up to 0.1 eV per atom above the lowest, with another gap and another ranking of the magnetic orders.", "r²SCAN puts the filled 5f levels of plutonium too high and the empty ones too low, so the real gap may be much wider than r²SCAN's, as it was by 1.5 to 2 eV in our tests of three dioxides.", "r²SCAN+rVV10 can choose the wrong magnetic order, or give one to a crystal that really has none."], "caution": "The crystal's structure or ground state is in some doubt; see the notes after the results.", "values": {"band_gap_eV": 3.18, "gap_type": "indirect, but nearly direct", "valence_top_at": "Γ", "conduction_bottom_at": "zone-boundary point k = (0, 1, 0)", "least_direct_gap_eV": 3.19, "least_direct_gap_at": "Γ", "band_gap_with_spin_orbit_eV": null}, "structure": {"cell": {"a": 9.244, "b": 12.735, "c": 10.661, "beta": 108.7}, "sites": [["Cs", "4e", 0, 0.3613, 0.25], ["Ag", "4e", 0, 0.6816, 0.25], ["Pu", "4a", 0, 0, 0], ["Br", "4e", 0, 0.0835, 0.25], ["Br", "8f", 0.1134, 0.2039, 0.5932], ["Br", "8f", 0.1946, 0.4254, 0.9575]], "relaxed_in": "r²SCAN+rVV10", "starting_structure": "a calculated one from the Alexandria database"}, "ground_state": {"method": "r²SCAN+rVV10", "program": "dft", "energy_above_hull_meV_per_atom": 63, "band_gap_eV": 1.03, "band_gap_with_spin_orbit_eV": 0.9, "magnetic_order": "ferromagnetic", "kind_of_order_is_decided_in_this_method": false}, "notes_on_the_results": {"notes": ["Both edges belong to the majority spin.", "HSE06 with spin–orbit coupling isn't set up here for magnets. The change that the coupling makes in r²SCAN+rVV10 would leave a gap of 3.06 eV, but what it does to this partly filled shell there needn't hold in HSE06.", "The remaining notes are on the crystal's structure and ground state.", "The ground state's moments on plutonium are the spins alone, without the orbital moments that spin–orbit coupling brings. The real moments on plutonium, and their order, may be quite different, or they may vanish.", "The magnetic order is undecided, since the lowest states are too close to rank with confidence.", "A run with spin–orbit coupling can settle in several states, so it was started both afresh and from the saved density of a run without the coupling. The start from the density gives the values with the coupling, since it ended 14 meV per Pu atom below the fresh start, which had a gap of 0.69 eV. These starts can't rule out a still lower state. Each run that read the density was on the DFT code, and its time includes a repeat of the run that saved it."]}, "run_times": {"this_property": ["HSE06 single point with band energies, 2 runs (16 atoms, 12 k-points, bands at 7 k-points, spin-polarised): 15 to 20 min each on 16 vCPUs (Intel Xeon).", "PBEsol+U single point, 2 runs (16 atoms, 9 k-points, spin-polarised): 24 to 59 s each on 4 vCPUs (Intel Xeon).", "PBEsol+U search for the lowest filling of the orbitals (16 atoms, 9 k-points, spin-polarised, light settings): 1.7 min on 4 vCPUs (Intel Xeon).", "Together these used 9.6 vCPU-hours."]}}